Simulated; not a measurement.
{"formula": "Rb3AuTe", "space_group": "P2_1/m", "property": "relaxed structure and formation energy", "method": {"name": "r²SCAN+rVV10", "program": "our DFT code"}, "notes": ["The values with spin–orbit coupling rest on a further run, with no atom moved. All the others leave it out. In our tests on six compounds, our DFT code and VASP differed by 0.01 eV per atom on average in the coupling's effect on the formation energy.", "The hull is built from a list of measured and predicted phases of these elements, in the same method. Most of those were relaxed by a learned potential and then loosely by DFT, which in a few left the potential's cell as it was.", "In our tests the cohesive energies of 22 transition metals missed by 0.4 eV per atom on average, and a compound carries its elements' errors in proportion.", "A label such as Rb1 counts that element's sites, in the structure's order.", "The formation energy is relative to bcc Rb, fcc Au and trigonal Te.", "Without spin–orbit coupling, a narrow gap in r²SCAN+rVV10 of a compound of Sb, Te, Hg or Tl can be too wide as well as too narrow."], "values": {"formation_energy_eV_per_atom": -0.806, "energy_above_hull_meV_per_atom": 17, "cohesive_energy_eV_per_atom": 2.57, "band_gap_eV": 0.87, "gap_is_direct": false, "least_direct_gap_eV": 0.89, "density_g_per_cm3": 4.73, "volume_Å3_per_atom": 40.82, "magnetic_order": "none", "formation_energy_with_spin_orbit_eV_per_atom": -0.789, "band_gap_with_spin_orbit_eV": 0.89, "least_direct_gap_with_spin_orbit_eV": 0.91, "dimensions_of_bonding": 3, "is_polar": false, "nearest_neighbours_Å": {"Au–Au": 2.84, "Rb–Au": 3.32, "Rb–Te": 3.57}, "neighbours": {"Rb1": "3 Au (1 at 3.32 and 2 at 3.76 Å), 3 Te (2 at 3.67 and 1 at 3.93 Å) and 5 Rb (2 at 4.07, 1 at 4.30 and 2 at 4.34 Å)", "Rb2": "1 Au at 3.32 Å, 3 Te (2 at 3.57 and 1 at 3.67 Å) and 8 Rb at 3.94 to 4.39 Å", "Rb3": "3 Au (1 at 3.37 and 2 at 3.77 Å), 3 Te (1 at 3.72 and 2 at 3.82 Å) and 7 Rb (2 at 4.27, 4 at 4.34 and 1 at 4.39 Å)", "Au": "2 Au at 2.84 Å (134° apart) and 7 Rb at 3.32 to 3.77 Å", "Te": "9 Rb at 3.57 to 3.93 Å"}, "lowest_mixture_of_other_formulas": [{"formula": "Rb2Te", "space_group": "Pnma", "share_of_atoms": 0.6, "formation_energy_eV_per_atom": -1.198, "structure_is_from": "the Materials Project"}, {"formula": "RbAu", "space_group": "Cmcm", "share_of_atoms": 0.4, "formation_energy_eV_per_atom": -0.26, "structure_is_from": "Alexandria"}], "energy_above_that_mixture_meV_per_atom": 17}, "structure": {"cell": {"a": 8.997, "b": 5.231, "c": 9.494, "beta": 113.98}, "sites": [["Rb", "2e", 0.0582, 0.25, 0.2127], ["Rb", "2e", 0.3207, 0.25, 0.9223], ["Rb", "2e", 0.6395, 0.25, 0.4166], ["Au", "2e", 0.0492, 0.25, 0.5594], ["Te", "2e", 0.6718, 0.25, 0.8195]], "relaxed_in": "r²SCAN+rVV10", "before_relaxation": {"source": "a calculated one from the Alexandria database", "space_group": "P2_1/m", "cell": {"a": 9.227, "b": 5.349, "c": 9.646, "beta": 113.85}, "sites": [["Rb", "2e", 0.0635, 0.25, 0.2135], ["Rb", "2e", 0.3229, 0.25, 0.9255], ["Rb", "2e", 0.6403, 0.25, 0.4179], ["Au", "2e", 0.0506, 0.25, 0.5627], ["Te", "2e", 0.6693, 0.25, 0.8199]]}}, "notes_on_the_results": {"notes": ["DFT reaches this structure both by itself and after a learned potential has taken the relaxation's first steps. No distortion of lower symmetry was looked for, except any that an order of spins or orbitals brings, so the crystal may be unstable against one.", "The RbAu in the mixture lies 20 meV per atom below a measured form, which is in space group Pm-3m (COD 1517938).", "Another structure of this formula, one from Alexandria in space group P6_3/m, lies 2 meV per atom above the crystal, which counts as a tie, and its volume is about 2% larger.", "No moments survive from a start with parallel spins.", "The band gap is indirect, from a point near k = (0.48, 0, −0.3) to a point near k = (0.4, 0, −0.37). At their nearest, the two edges' k-points lie 0.10 Å⁻¹ apart. The least direct gap lies at a point near k = (0.41, 0, −0.37). Here k is in the reciprocal axes of the conventional cell."], "on_the_method": {"known_error": "On compounds with a large volume per atom in our tests, it missed measured formation enthalpies by 0.06 eV per atom and volumes by 1.7% on average. Its competing phases and elements may have used any of our builds. Put on one zero, their energies agreed within 0.13 meV per atom in nine of ten, but about one magnetic run in fifty ended in another state."}}, "run_times": {"relaxation_and_ground_state": ["The learned potential PET-MAD, first guess at the structure, which DFT may not use (10 atoms): 20 s on 4 vCPUs (AMD EPYC).", "Our DFT code, r²SCAN+rVV10 single point, 3 runs (10 atoms): from 13 s (32 k-points) to 19 s (24 k-points, spin-polarised) on 4 vCPUs (Intel Xeon), summing to 49 s.", "Our DFT code, r²SCAN+rVV10 single point, 2 runs (10 atoms, 128 k-points): 5 to 21 s each on 16 vCPUs.", "Our DFT code, r²SCAN+rVV10 relaxation, 3 runs (10 atoms): from 4 s (24 k-points, 5 steps) to 18 s (96 k-points, 8 steps) on 16 vCPUs, summing to 34 s.", "Our DFT code, r²SCAN+rVV10 single point with band energies, 2 runs (10 atoms, 54 k-points): 6 s (bands at 36 k-points) and 19 s (bands at 120 k-points) on 16 vCPUs.", "Our DFT code, r²SCAN+rVV10+SOC single point with band energies (10 atoms, 32 k-points, bands at 14 k-points): 8 s on 16 vCPUs (AMD EPYC).", "Together these used 29 vCPU-minutes."]}}